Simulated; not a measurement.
{"formula": "KPO2F2", "space_group": "Pnma", "property": "Seebeck coefficient against doping and temperature", "of": {"carriers": "electrons"}, "method": {"name": "Boltzmann equation at a constant relaxation time, on HSE06's bands with spin–orbit coupling, as our own script fitted them to its levels and r²SCAN's", "program": "The DFT code and BoltzTraP2 26.3.1", "known_error": "In our only tests with gaps over 1 eV in r²SCAN, on three oxides and TiCoSb, whose gaps reach 2.2 eV, it fell short of all 14 measured coefficients, typically by a third."}, "notes": ["BoltzTraP2 interpolated the bands from 56 k-points that symmetry leaves distinct, and misses further points near the edges by about 1 meV.", "Each mass is that of one parabolic band with as many electrons and the same conductivity or Seebeck coefficient.", "The values without an axis are for grains of all orientations side by side.", "While one sign of carrier conducts, the coefficient depends on how the relaxation time changes with energy, and not on its length. The second set of values has scattering in proportion to the density of states, which in doped crystals missed measurements by more, nearly always falling short, and sometimes had the wrong sign.", "The highest power factor is sought among the dopings of 10¹⁷ to 10²¹ per cm³ that give the coefficient the carriers' own sign, and leave the Fermi level within 0.5 eV of the gap.", "Doping only moves the Fermi level in the static crystal's bands, which is crude at 10²¹ per cm³. Phonon drag and polarons are left out, and whether the crystal can be so doped or so heated isn't calculated.", "The remaining notes are on the crystal's structure and ground state.", "The gap in r²SCAN is typically 20 to 30% too narrow, by our tests."], "caution": "Some of these results are doubtful; see the notes after them.", "structure": {"cell": {"a": 7.803, "b": 6.218, "c": 7.624}, "sites": [["K", "4c", 0.145, 0.25, 0.1396], ["P", "4c", 0.1012, 0.25, 0.6902], ["O", "8d", 0.1039, 0.0419, 0.7834], ["F", "4c", 0.2492, 0.25, 0.5501], ["F", "4c", 0.4479, 0.25, 0.9442]], "relaxed_in": "r²SCAN", "starting_structure": "a measured one from the Crystallography Open Database"}, "values": {"net_doping_per_cm3": [1e+18, 1e+19, 1e+20, 1e+21], "seebeck_coefficient_microvolt_per_K": {"300 K": [-419, -227, -75, null], "600 K": [-508, -312, -134, null], "900 K": [-561, -364, -178, null]}, "seebeck_coefficient_with_scattering_by_density_of_states_microvolt_per_K": {"300 K": [-371, -184, -50, null], "600 K": [-461, -266, -98, null], "900 K": [-513, -317, -136, null]}, "seebeck_coefficient_by_axis_microvolt_per_K": {"a": {"300 K": [-420, -228, -75, null], "600 K": [-509, -312, -134, null], "900 K": [-562, -364, -178, null]}, "b": {"300 K": [-417, -225, -76, null], "600 K": [-508, -312, -135, null], "900 K": [-561, -364, -178, null]}, "c": {"300 K": [-419, -227, -74, null], "600 K": [-507, -311, -134, null], "900 K": [-561, -364, -178, null]}}, "conductivity_over_relaxation_time_1e18_per_ohm_m_s": {"300 K": [0.05, 0.5, 4.9, null], "600 K": [0.049, 0.49, 4.8, null], "900 K": [0.048, 0.48, 4.7, null]}, "conductivity_over_relaxation_time_by_axis_1e18_per_ohm_m_s": {"a": {"300 K": [0.053, 0.53, 5.3, null], "600 K": [0.052, 0.52, 5.2, null], "900 K": [0.052, 0.51, 5.1, null]}, "b": {"300 K": [0.048, 0.47, 4.6, null], "600 K": [0.047, 0.46, 4.6, null], "900 K": [0.046, 0.46, 4.5, null]}, "c": {"300 K": [0.05, 0.5, 4.8, null], "600 K": [0.049, 0.49, 4.7, null], "900 K": [0.048, 0.48, 4.7, null]}}, "fermi_level_above_the_conduction_band_bottom_eV": {"300 K": [-0.06, 0.01, 0.13, null], "600 K": [-0.17, -0.05, 0.12, null], "900 K": [-0.31, -0.13, 0.09, null]}, "conductivity_mass_in_electron_masses": {"300 K": [0.56, 0.56, 0.58, null], "600 K": [0.57, 0.57, 0.58, null], "900 K": [0.58, 0.58, 0.59, null]}, "seebeck_mass_in_electron_masses": {"300 K": [0.56, 0.56, 0.56, null], "600 K": [0.56, 0.56, 0.56, null], "900 K": [0.56, 0.56, 0.57, null]}, "highest_power_factor_over_relaxation_time_1e10_W_per_m_K2_s": {"300 K": 3.1, "600 K": 8.7, "900 K": 16}, "doping_at_that_power_factor_per_cm3": {"300 K": 4e+19, "600 K": 1e+20, "900 K": 2e+20}, "seebeck_coefficient_at_that_power_factor_microvolt_per_K": {"300 K": -131, "600 K": -132, "900 K": -128}, "gap_of_these_bands_eV": 7.38}, "ground_state": {"method": "r²SCAN", "program": "dft", "energy_above_hull_meV_per_atom": 4, "magnetic_order": "none"}, "notes_on_the_results": {"notes": ["The bands are r²SCAN's, corrected by a fit to HSE06's own levels at 38 k-points. Near the edges the fit misses a point that is left out of it by about 1 meV, on average.", "The bands have a gap of 7.38 eV, against a gap of 6.23 eV in r²SCAN with spin–orbit coupling.", "Within 0.3 eV of their bottom, the conduction bands have minima at Γ (one valley).", "A null Seebeck coefficient at one doping is where the Fermi level would lie over 0.5 eV beyond the gap, which wasn't calculated."]}, "run_times": {"this_property": ["r²SCAN+SOC single point with band energies, 3 runs (24 atoms, 36 k-points): from 13 s (bands at 8 k-points) to 31 s (bands at 62 k-points) on 16 vCPUs (AMD EPYC), summing to 67 s.", "Gaussian-process model of a hybrid's correction to the bands, 3 runs: 1 s each on 4 vCPUs (AMD EPYC), summing to 3 s.", "HSE06+SOC single point with band energies, 5 runs (24 atoms, 3×3×3 k-mesh, bands at 6 k-points, light settings): 75 s to 3.8 min each on 32 vCPUs, summing to 11 min.", "BoltzTraP2, band interpolation and Boltzmann transport (24 atoms, 10 bands, 56 irreducible k-points): 3 s on 4 vCPUs (AMD EPYC).", "BoltzTraP2, band interpolation and search for valleys (24 atoms, 10 bands, 56 irreducible k-points): 2 s on 4 vCPUs (AMD EPYC).", "Together these used 5.9 vCPU-hours."]}}